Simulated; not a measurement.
{"formula": "PrB2O4Cl", "space_group": "P-1", "property": "elastic stiffness", "method": {"name": "r²SCAN, from the stresses under strains of about 1% with the atoms relaxed, at 0 K", "program": "our DFT code", "known_error": "In our tests of r²SCAN on semiconductors and insulators without moments, the bulk modulus was typically 6% from the measured one (167 crystals), and the shear modulus 4%, mostly too high (57)."}, "notes": ["The constants are the independent ones, in Voigt's notation, with x along a and y in the plane of a and b.", "The first three moduli are a polycrystal's, as Hill's means of Reuss's and Voigt's bounds, and they give the sound speeds and the Debye temperature. The hydrostatic bulk modulus is a single crystal's, in the limit of zero pressure. The minimum conductivity is Cahill's estimate of what vibrations alone would carry in the same solid fully disordered, at high temperature, and isn't the crystal's.", "An elastically stable crystal can still have unstable vibrations.", "With 4f held in the core, any softening from those electrons' order or their response to a strain is left out. In our tests on 19 such crystals of trivalent lanthanides, eight of them elements, the bulk modulus was typically 4% from the measured one.", "The remaining notes are on the crystal's structure and ground state.", "Pr is calculated as trivalent, with its 4f electrons held in the core, so their moment and levels are left out. Its PAW file is pslibrary's, regenerated with an added f projector that was set by agreement with VASP.", "Pr's filled 4f level can really lie above the anions' bands, and narrow the gap greatly.", "The gap in r²SCAN is usually too narrow, unless a real 4f level lies inside it."], "caution": "Some of these results are doubtful; see the notes after them.", "structure": {"cell": {"a": 4.218, "b": 6.573, "c": 8.125, "alpha": 82.1, "beta": 89.05, "gamma": 72.12}, "sites": [["Pr", "2i", 0.2118, 0.0321, 0.2215], ["B", "2i", 0.1692, 0.3489, 0.8533], ["B", "2i", 0.4339, 0.4376, 0.1934], ["O", "2i", 0.0956, 0.464, 0.176], ["O", "2i", 0.163, 0.1525, 0.9206], ["O", "2i", 0.3681, 0.7639, 0.7915], ["O", "2i", 0.4823, 0.3726, 0.8175], ["Cl", "2i", 0.1463, 0.2019, 0.5424]], "relaxed_in": "r²SCAN", "starting_structure": "a measured one from the Crystallography Open Database"}, "values": {"bulk_modulus_GPa": 82.9, "shear_modulus_GPa": 38.9, "young_modulus_GPa": 101, "poisson_ratio": 0.3, "elastically_stable": true, "elastic_constants_GPa": {"C11": 241, "C12": 69.2, "C13": 24.3, "C22": 196, "C23": 34.0, "C33": 112, "C44": 21.2, "C55": 17.9, "C66": 58.7, "C14": 3.7, "C15": -1.0, "C16": 6.6, "C24": -14.0, "C25": -2.1, "C26": -4.8, "C34": 3.2, "C35": -0.5, "C36": 11.2, "C45": 3.5, "C46": 1.7, "C56": -7.7}, "density_g_per_cm3": 4.1, "hydrostatic_bulk_modulus_GPa": 76.5, "bulk_modulus_bounds_GPa": [76.5, 89.4], "shear_modulus_bounds_GPa": [30.0, 47.7], "universal_anisotropy_index": 3.1, "bulk_over_shear_modulus": 2.13, "young_moduli_along_x_y_z_GPa": [211, 157, 102], "linear_compressibilities_along_x_y_z_per_TPa": [2.6, 2.85, 7.62], "longitudinal_sound_speed_km_per_s": 5.73, "transverse_sound_speed_km_per_s": 3.08, "mean_sound_speed_km_per_s": 3.44, "debye_temperature_K": 432, "minimum_lattice_thermal_conductivity_W_per_m_K": 1.2}, "ground_state": {"method": "r²SCAN", "program": "our DFT code", "energy_above_hull_meV_per_atom": 0, "magnetic_order_without_4f_moments": "none"}, "notes_on_the_results": {"notes": ["The crystal is so anisotropic that its polycrystal's shear modulus, and what follows from that, is only a rough guide."]}, "run_times": {"this_property": ["Our DFT code, r²SCAN relaxation in a fixed cell for the elastic constants, 13 runs (16 atoms, 96 k-points): from 11 s (4 steps) to 20 s (5 steps) on 16 vCPUs (AMD EPYC), summing to 3.9 min."]}}